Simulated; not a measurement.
{"formula": "NaCrF4", "space_group": "P2_1/c", "property": "orbital make-up of the electronic states", "method": {"name": "r²SCAN+U (U = 1 eV on Cr), with Löwdin's projections of the states", "program": "our DFT code", "known_error": "In our tests on eleven compounds of Cr to Ni, VASP's U, which acts on other orbitals than our DFT code's, gave the d states 1 to 9 points more of the valence edge, in one made the lowest empty state another band's, and moved the d states' centre up by up to 0.4 eV and the anion's p down by up to 0.6 in the five where those were compared, while another choice of orbitals often changes a share by 10 to 60% of itself."}, "notes": ["Our DFT code projects the states on free atoms' orbitals, made orthogonal by Löwdin's method, and our own script averages over energy, so counts and shares are approximate.", "A shell's centre is the mean energy of the middle 80% of its filled states, over all its element's atoms, and its marks are the means around their 10% and 90% points. Its count includes its share of the bonds, so a formally empty shell has one too.", "What a shell has below the lowest energy that is counted, as in the 2s bands of N, O and F, is left out, so its count can be short.", "Energies are from the valence-band top, and states are counted down to −12 eV. A shell may have gaps between its marks, so its centre is a mean and needn't be a level. Weight in a distant band can pull a mark far out, and the centre too.", "The U lowers the filled states of the shell that it acts on and raises the empty ones, so these figures depend on its size.", "The shares of the highest filled and the lowest empty state are means over any states that are degenerate with them. Those within 0.3 eV can differ, since a flatter band nearby can outweigh that state.", "The rest of the states lies in shells that aren't named, such as most elements' outer s, or in no orbital, as between the atoms. Most metals' empty p shells aren't projected on, so their neighbours' counts and shares take in part of that weight.", "The remaining notes are on the crystal's structure and ground state.", "In our tests on five chlorides and bromides, the gap in r²SCAN with a U was up to 1.5 eV too narrow. We have tested no fluoride, whose gap may be several eV too narrow.", "r²SCAN+U can choose the wrong magnetic order, or give one to a crystal that really has none."], "caution": "The crystal's structure or ground state is in some doubt; see the notes after the results.", "values": {"filled_shells": {"Cr 3d": {"electrons_per_atom": 3.8, "centre_eV": -2.06, "lower_mark_eV": -5.3, "upper_mark_eV": -0.1}, "F 2p": {"electrons_per_atom": 5.7, "centre_eV": -3.56, "lower_mark_eV": -5.4, "upper_mark_eV": -2.1}}, "shares_within_0.3_eV_of_the_valence_band_top_percent": {"Cr 3d": 68, "F 2p": 28, "the rest": 4}, "shares_within_0.3_eV_of_the_conduction_band_bottom_percent": {"Cr 3d": 80, "F 2p": 12, "the rest": 8}, "shares_of_the_highest_filled_state_percent": {"Cr 3d": 65, "F 2p": 32, "the rest": 3}, "shares_of_the_lowest_empty_state_percent": {"Cr 3d": 82, "F 2p": 9, "the rest": 9}}, "structure": {"cell": {"a": 7.785, "b": 5.287, "c": 7.363, "beta": 100.58}, "sites": [["Na", "4e", 0.1404, 0.219, 0.3863], ["Cr", "4e", 0.3316, 0.7408, 0.2011], ["F", "4e", 0.1269, 0.5491, 0.188], ["F", "4e", 0.1966, 0.0225, 0.1226], ["F", "4e", 0.333, 0.6362, 0.95], ["F", "4e", 0.4547, 0.0685, 0.7964]], "relaxed_in": "r²SCAN+U (U = 1 eV on Cr)", "starting_structure": "a measured one from the Crystallography Open Database"}, "ground_state": {"method": "r²SCAN+U", "program": "our DFT code", "energy_above_hull_meV_per_atom": 0, "magnetic_order": "antiferromagnetic"}, "notes_on_the_results": {"notes": ["The remaining notes are on the crystal's structure and ground state.", "In rougher runs, whose k-points may differ, another magnetic order has nearly the lowest one's energy, and a gap in r²SCAN+U that is about 0.4 eV narrower."]}, "run_times": {"this_property": ["Our DFT code, r²SCAN+U single point with density of states (24 atoms, 80 k-points, 704-point k-mesh for the density of states, spin-polarised): 6.4 min on 16 vCPUs (AMD EPYC)."]}}